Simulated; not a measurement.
{"formula": "Mg3PdPt2", "space_group": "Cmmm", "property": "plasma frequency and Fermi velocity", "method": {"name": "r²SCAN", "program": "The DFT code and BoltzTraP2 26.3.1", "known_error": "In our tests on 28 metals, its plasma frequencies missed the measured ones by 13% in the median and were mostly too high, most of all in the magnets Fe and FeSn, at 1.7 and 2.6 times the measured."}, "notes": ["BoltzTraP2 interpolated the bands from 914 irreducible k-points. The sums over the Fermi surface are at 300 K, without spin–orbit coupling. The plasma frequency is Drude's, unscreened. All electrons are taken to have one mean free path λ, which isn't calculated. Correlations that make electrons heavier are left out."], "structure": {"cell": {"a": 4.236, "b": 12.704, "c": 3.46}, "sites": [["Mg", "2a", 0, 0, 0], ["Mg", "4i", 0, 0.3321, 0], ["Pd", "2c", 0.5, 0, 0.5], ["Pt", "4j", 0, 0.1663, 0.5]], "relaxed_in": "r²SCAN", "starting_structure": "a calculated one from the Alexandria database"}, "values": {"plasma_frequency_eV": 6.4, "rms_fermi_velocity_1e5_m_per_s": 11.1, "resistivity_times_mean_free_path_1e-16_ohm_m2": 13.7, "lowest_plasma_frequency_eV": 5.85, "highest_plasma_frequency_eV": 7.38, "resistivity_times_mean_free_path_along_best_axis_1e-16_ohm_m2": 10.3, "resistivity_times_mean_free_path_along_worst_axis_1e-16_ohm_m2": 16.5}, "ground_state": {"method": "r²SCAN", "program": "dft", "energy_above_hull_meV_per_atom": 6, "magnetic_order": "none"}, "notes_on_the_results": {"notes": ["The plasma frequency is 7.38 eV along c, 5.87 along b and 5.85 along a, with a root mean square of 6.40. On their own k-mesh, these sums have 0.20 states per eV and atom at the Fermi level.", "The resistivity times λ is 10.3 × 10⁻¹⁶ Ω m² along c, 16.1 along a and 16.5 along b, with a harmonic mean of 13.7."]}, "run_times": {"this_property": ["r²SCAN single point with band energies, 3 runs (6 atoms, 432 k-points): from 18 s to 19 s (both of those: bands at 320 k-points) on 4 vCPUs (AMD EPYC), summing to 56 s.", "r²SCAN single point with band energies, 2 runs (6 atoms, 432 k-points): 8 s (bands at 914 k-points) and 11 s (bands at 364 k-points) on 16 vCPUs (AMD EPYC).", "BoltzTraP2, band interpolation and Boltzmann transport, 3 runs (6 atoms, 5 bands): from 11 s (136 irreducible k-points) to 19 s (914 irreducible k-points) on 4 vCPUs (AMD EPYC), summing to 44 s.", "Together these used 12 vCPU-minutes."]}}